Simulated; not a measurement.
{"formula": "LaPd3", "space_group": "Pm-3m", "property": "surface energy and work function", "of": {"face": "(1 1 1)", "termination": "LaPd3, with LaPd3 at 2.43 Å beneath it as cut"}, "method": {"name": "r²SCAN on a slab", "program": "dft", "known_error": "In our r²SCAN tests, work functions were 0.2 eV too low on average and up to 0.7 (37 faces of 16 crystals), and five elements' mean surface energies within 21% of measurement; compounds' are untested."}, "notes": ["The surface stress is rough: in our test on one face of a metal, it went from 0.8 to 1.9 N/m with the mesh and the thickness.", "The cut breaks 19.6 La–Pd (2.97 Å) and 19.6 Pd–Pd (2.97 Å) bonds per nm², for the two new faces together.", "The slab is bare and stoichiometric. A learned potential (PET-OMat) chose its cut and starting positions, from which r²SCAN relaxed it. A reconstruction may have been missed, and no other thickness was tried."], "caution": "The crystal's structure or ground state is in some doubt; see the notes after the results.", "values": {"surface_energy_J_per_m2": 1.22, "work_function_eV": 3.53, "tensile_surface_stress_averaged_over_directions_N_per_m": 2.0, "outer_atoms_move_out_from_slab_middle_A": {"La": 0.15, "Pd": -0.12}}, "structure": {"cell": {"a": 4.201}, "sites": [["La", "1a", 0, 0, 0], ["Pd", "3c", 0, 0.5, 0.5]], "relaxed_in": "r²SCAN", "starting_structure": "a measured one from the Crystallography Open Database", "slab": {"atoms": 24, "thickness_A": 14.6, "surface_cell": {"a": 5.94, "b": 5.94, "gamma": 60.0}}}, "ground_state": {"method": "r²SCAN", "program": "dft", "energy_above_hull_meV_per_atom": 0, "magnetic_order": "none"}, "notes_on_the_results": {"notes": ["The remaining notes are on the crystal's structure and ground state.", "Learned potentials relaxed some other structures of this formula and put them higher, and DFT didn't calculate them, so one may still be lower."]}, "run_times": {"this_property": ["The learned potential PET-OMat, first guess at the structure, which DFT may not use (4 atoms): 7 s on 4 vCPUs (AMD EPYC).", "The learned potential PET-OMat, screening and relaxations of candidate slabs, 3 runs (at most 112 atoms): from 26 s (1 face) to 87 s (8 faces) on 16 vCPUs (AMD EPYC), summing to 2.4 min.", "r²SCAN relaxation in a fixed cell, 5 runs (cell with vacuum): from 17 s (24 atoms, 49 k-points, 4 steps) to 49 s (40 atoms, 35 k-points, 4 steps) on 16 vCPUs (AMD EPYC), summing to 2.8 min.", "r²SCAN single point, 4 runs (cell with vacuum): from 18 s (24 atoms, 100 k-points) to 73 s (32 atoms, 100 k-points) on 16 vCPUs (AMD EPYC), summing to 3.5 min.", "r²SCAN single point, 6 runs: from 14 s (4 atoms, 2,704 k-points) to 62 s (8 atoms, 1,540 k-points) on 4 vCPUs (AMD EPYC), summing to 4.0 min.", "Together these used 2.6 vCPU-hours.", "These runs were for 5 cuts of its faces together."]}}